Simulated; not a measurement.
{"formula": "ScHf5Zr2", "space_group": "Fmm2", "property": "orbital make-up of the electronic states", "method": {"name": "r²SCAN, with Löwdin's projections of the states", "program": "our DFT code", "known_error": "In our tests on 61 crystals, our DFT code and VASP agreed within 0.05 eV on a centre and 1 point on a share nine times in ten, but another choice of orbitals often changes a share by 10 to 60% of itself, and typically moves a centre by 0.1 eV, or by 0.3 for an early metal's d and 0.7 for a metal's p."}, "notes": ["Our DFT code projects the states on free atoms' orbitals, made orthogonal by Löwdin's method, and our own script averages over energy, so counts and shares are approximate.", "A shell's centre is the mean energy of the middle 80% of its filled states, over all its element's atoms, and its marks are the means around their 10% and 90% points. Its count includes its share of the bonds, so a formally empty shell has one too.", "Energies are from the Fermi level, and states are counted down to −17 eV. A shell may have gaps between its marks, so its centre is a mean and needn't be a level. Weight in a distant band can pull a mark far out, and the centre too.", "Densities of states are of both spins, and are converged to about 5%, except beside narrow peaks and in dips. Those at the Fermi level are averaged over about 0.1 eV, so beside a steep edge they take in its tail.", "The rest of the states lies in shells that aren't named, such as most elements' outer s, or in no orbital, as between the atoms. Most metals' empty p shells aren't projected on, so their neighbours' counts and shares take in part of that weight.", "The d shell of Sc is wide enough to take in part of the neighbours' states, so its weight in the filled states and at the Fermi level can be too high.", "These states are calculated without spin–orbit coupling, which would split Hf 5d."], "values": {"filled_shells": {"Sc 3d": {"electrons_per_atom": 1.8, "centre_eV": -1.34, "lower_mark_eV": -3.0, "upper_mark_eV": -0.3}, "Hf 5d": {"electrons_per_atom": 3.0, "centre_eV": -1.53, "lower_mark_eV": -3.1, "upper_mark_eV": -0.4}, "Zr 4d": {"electrons_per_atom": 3.1, "centre_eV": -1.56, "lower_mark_eV": -3.1, "upper_mark_eV": -0.4}}, "states_at_the_fermi_level_per_eV_per_atom": 0.63, "mean_states_per_eV_per_atom_in_ranges_from_the_fermi_level": {"−1.5 to 0 eV": 1.11, "−0.3 to 0 eV": 0.62, "0 to 0.3 eV": 0.66, "0 to 1.5 eV": 1.35}, "shares_at_the_fermi_level_percent": {"Hf 5d": 54, "Zr 4d": 24, "Sc 3d": 9, "the rest": 12}, "states_at_the_fermi_level_per_eV_per_atom_of_its_element": {"Sc 3d": 0.47, "Hf 5d": 0.54, "Zr 4d": 0.6}}, "structure": {"cell": {"a": 6.444, "b": 10.121, "c": 11.173}, "sites": [["Sc", "4a", 0, 0, 0], ["Hf", "4a", 0, 0, 0.4998], ["Hf", "8b", 0.25, 0.25, 0.0839], ["Hf", "8d", 0.2493, 0, 0.2488], ["Zr", "8c", 0, 0.25, 0.3317]], "relaxed_in": "r²SCAN", "starting_structure": "a calculated one from the Alexandria database"}, "ground_state": {"method": "r²SCAN", "program": "our DFT code", "energy_above_hull_meV_per_atom": 18, "magnetic_order": "none"}, "notes_on_the_results": {"notes": ["Within 1.5 eV of the Fermi level the density of states, per eV and atom and averaged over about 0.1 eV, is highest (1.67) at +1.00 eV. Within 1.5 eV of the Fermi level it is lowest (0.62) at −0.20 eV."]}, "run_times": {"this_property": ["Our DFT code, r²SCAN single point with density of states (8 atoms, 7×7×7 k-mesh, 14×14×14 k-mesh for the density of states): 2.5 min on 16 vCPUs (Intel Xeon)."]}}